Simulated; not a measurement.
{"formula": "Ti6Nb3Au", "space_group": "P2_1/m", "property": "Mössbauer parameters", "of": {"nucleus": "197Au"}, "method": {"name": "r²SCAN", "program": "dft", "known_error": "Those of linear gold(I) were 11 to 38% too small, and those of square-planar gold(III) up to 1.9 mm/s off, most of all where the measured one is near zero. These runs use the DFT code's usual PAW data, as the ground state did."}, "notes": ["The hyperfine field rests on the calculated magnetic order, leaves out its orbital and dipolar parts, which can be as large, and isn't given as a value. It has hardly been tested at this nucleus, and may be several times off.", "Spin–orbit coupling is left out, which can move the gradients at and beside Au. In our tests it moved some heavy elements' by next to nothing, and Bi's in Bi₂Se₃ by over half.", "The gradients are those of the magnetic state, whose order, uneven filling of the orbitals or slight distortion can give a site a gradient or an asymmetry that the structure's symmetry forbids.", "The line was fitted to shifts from −1.47 to +2.45 mm/s, so one outside that range may be further off.", "The remaining notes are on the crystal's structure and ground state.", "r²SCAN can give a metal moments that are too large, or that the real one lacks, and can choose the wrong order."], "values": {"sites": {"Au": {"isomer_shift_mm_per_s": null, "quadrupole_splitting_mm_per_s": -1.35, "Vzz_1e21_V_per_m2": -12.6, "asymmetry": 0.31, "Vzz_axis": "at 50° to its shortest bond (to Ti)", "contact_hyperfine_field_T": null}}}, "structure": {"cell": {"a": 7.971, "b": 4.599, "c": 9.901, "beta": 107.02}, "sites": [["Ti", "2e", 0.0476, 0.25, 0.4034], ["Ti", "2e", 0.2468, 0.25, 0.9939], ["Ti", "2e", 0.3472, 0.25, 0.3063], ["Ti", "2e", 0.4403, 0.25, 0.607], ["Ti", "2e", 0.6552, 0.25, 0.2001], ["Ti", "2e", 0.8568, 0.25, 0.8046], ["Nb", "2e", 0.1492, 0.25, 0.7021], ["Nb", "2e", 0.7356, 0.25, 0.5006], ["Nb", "2e", 0.9587, 0.25, 0.1042], ["Au", "2e", 0.5568, 0.25, 0.8958]], "relaxed_in": "r²SCAN", "starting_structure": "a calculated one from the Alexandria database"}, "ground_state": {"method": "r²SCAN", "program": "dft", "energy_above_hull_meV_per_atom": 85, "magnetic_order": "antiferromagnetic"}, "notes_on_the_results": {"notes": ["The parameters are for atoms at rest. Velocities are for the γ ray of 77.3 keV. The splitting has the sign of eQVzz, for the ground level's tabulated quadrupole moment Q of +547 mb (Stone, IAEA, INDC(NDS)-0833, 2021).", "At Au the isomer shift comes out as +5.40 mm/s.", "At Au the calculation gives a contact hyperfine field of size 0.6 T.", "By Löwdin's projections in the DFT code, Au's d orbitals hold 9.52 electrons, and dxy + dx²−y² − (dxz + dyz)/2 − dz² is +0.03, with z along the axis of Vzz. These counts move charge from anions to cations, so they compare only between sites with like neighbours, and to about 0.03 electron. A positive imbalance makes Vzz more positive, but uneven p orbitals, which aren't counted, often outweigh it.", "The isomer shift is against a source in Pt, from the density at the nucleus by a straight line that is fitted to the measured shifts of 12 sites. It misses those by nearly a fifth of their range, so the shift isn't given as a value."]}, "run_times": {"this_property": ["r²SCAN single point with electric field gradients (40 atoms, 144 k-points, spin-polarised): 6.6 min on 16 vCPUs (Intel Xeon).", "r²SCAN single point with electric field gradients on a coarser k-mesh as a check (40 atoms, 84 k-points, spin-polarised): 5.6 min on 16 vCPUs (Intel Xeon).", "r²SCAN single point (40 atoms, 140 k-points, spin-polarised): 7.5 min on 16 vCPUs (Intel Xeon).", "Together these used 5.3 vCPU-hours."]}}